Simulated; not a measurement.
{"material": "amorphous SiO₂/largely crystalline HfO₂ with an oxide layer of 75% Gd and 25% Th", "family": "dipole layers between amorphous silica and largely crystalline hafnia", "design": {"dopant": "Gd", "codopant": "Th", "share": 25}, "added_cations_1e14_per_cm2": {"Gd": 5.44, "Th": 1.81}, "method": "Learned potentials made this structure. NEP89 quenched the two films, and PET-MAD relaxed them, and then, with every mass set to 25 u, melted the middle of the stack at 5000 K, held it at 3200 K for 4.5 ps, cooled it to 1400 K in 9 ps and then to 100 K, and relaxed it. r²SCAN in VASP at 420 eV (PAW, Γ point, dipole correction) then relaxed it for up to 12 steps, towards 0.12 eV/Å. Atoms tagged 0 stayed where the potentials put them, and those tagged 2 moved as one body. A threshold shift is the vacuum step of a blank, which is the same stack with a layer of HfO₂, less this stack's. The learned potential is poor for open 4f shells, so it melted Y in place of Gd, and only the DFT relaxation tells the two apart. There Gd is trivalent, with its 4f electrons held in the core, so their levels are left out of the gap. Our DFT code has no PAW file of Eu, Gd or Yb with 4f in the core, so VASP calculated these cells. The undoped ones are our DFT code's.", "check_against_measurements": "This method missed its check: for six elements, differences between mean shifts were 0.32 V off, where 0.25 was allowed and predicting no change gives 0.44. That supports a large change's direction, and not its size. The other quantities are unchecked. Measured with Gd alone, in other stacks: about −0.35 V from a cap of unknown dose, though +0.11 V without the gate's silicon overlayer (Caraveo-Frescas et al., Applied Physics Letters, 2012). No measured shift was compared for Th.", "limits": "There is no silicon channel, gate metal or fixed charge, and the layer was put at the interface by hand. The potentials have no explicit long-range electrostatics. PET-MAD's energies favour large dipoles more than r²SCAN's do, so it probably exaggerates differences between layers. The slab's free faces can set its gap. The melt's height is fixed by an assumed volume for each oxide, which the added thickness mostly repeats.", "note": "This is one small glass. Its step scatters from glass to glass by 0.6 to 1.2 V, depending on the layer, so only the mean of many is a prediction. A state's shares are of its weight inside VASP's PAW spheres, and another division would give other shares.", "zero_of_the_shifts": "The blank only adds HfO₂ to HfO₂, which should shift nothing, yet its vacuum step lies 0.26 ± 0.05 V from that of the stack with no layer, for an unknown cause. So the zero of these shifts is unsure by about that much, and those from the blank were mostly more negative than the measured ones.", "threshold_shift_of_all_cells_V": {"mean": -0.355, "standard_error": 0.073, "cells": 128, "mean_from_the_stack_with_no_layer": -0.09}, "r2SCAN": {"vacuum_step_hafnia_less_silica_eV": -1.242, "slab_gap_eV": 4.254, "highest_filled_state_shares": {"O": 0.93, "Si": 0.0, "Hf": 0.02, "Gd": 0.04, "Th": 0.01}, "lowest_empty_state_shares": {"O": 0.15, "Si": 0.0, "Hf": 0.85, "Gd": 0.0, "Th": 0.0}, "threshold_shift_V": 0.276, "largest_force_left_eV_per_angstrom": 0.442, "dopants": {"Gd": {"effective_coordination_number": 5.01, "oxygen_bond_angstrom": 2.283, "share_of_its_oxygens_on_Si": 0.62, "share_of_its_oxygens_on_Hf": 0.33}, "Th": {"effective_coordination_number": 5.28, "oxygen_bond_angstrom": 2.367, "share_of_its_oxygens_on_Si": 0.67, "share_of_its_oxygens_on_Hf": 0.17}}, "Si_O_Si_bridges": 39, "oxygens_on_one_Si": 18, "O_O_bonds": 0}, "HSE06_on_that_structure": {"slab_gap_eV": 5.349}, "structure_from_the_learned_potentials": {"cell_angstrom": [10.5, 10.5, 29.0], "elements": "O Si Si Si O O O Si O O O O O O O Si O O Si Si O O Si O O Si O O Si O Si O Si O Si O O O Si O O O O O Si Si O O O Si O O O O Si O O Si O O O O O Si O Si O Si Si Si O O O O Hf O O O Hf Hf O Hf O Hf Hf O O Hf O O O O Hf O O O O Hf Hf O O O Hf O O Hf O O O O Hf O Hf Hf O O Hf Hf Hf O O O O O O O O O Hf O O Hf Hf Hf Hf O O O O Hf O O O O Gd O O Gd O O O Th Gd O O Th O O Gd O O Gd O Gd O", "tags": "000101011001010100111011011100010111100000010000100101010111101011000101121212111112222212121112122222221121222112121211212212111121221211222111111111111111111111111", "positions_angstrom": [[7.743, 0.365, 5.497], [9.655, 6.299, 8.116], [7.18, 1.645, 6.372], [8.281, 6.507, 11.048], [1.966, 5.513, 5.699], [2.273, 7.774, 10.626], [10.245, 7.582, 7.331], [2.183, 9.363, 10.276], [3.196, 10.094, 11.288], [6.762, 8.245, 5.303], [7.498, 1.3, 7.95], [7.279, 2.368, 11.106], [8.402, 5.485, 7.466], [6.108, 5.706, 18.187], [0.429, 5.288, 8.038], [8.094, 0.978, 10.928], [3.124, 0.401, 6.724], [3.268, 7.054, 7.462], [1.315, 1.388, 15.294], [3.587, 6.873, 10.914], [6.976, 7.524, 11.064], [9.973, 4.476, 5.746], [3.614, 4.032, 11.176], [4.726, 5.092, 15.311], [5.882, 6.712, 7.29], [1.156, 7.15, 14.891], [9.262, 7.046, 12.203], [7.207, 10.337, 10.1], [1.796, 0.036, 7.594], [5.55, 1.588, 6.173], [4.544, 6.226, 8.048], [0.684, 10.026, 10.611], [3.195, 3.532, 8.14], [9.093, 6.59, 9.621], [6.71, 3.71, 11.807], [5.242, 4.004, 11.139], [8.65, 9.136, 17.97], [1.057, 1.199, 8.488], [6.973, 10.341, 8.499], [4.412, 6.795, 5.164], [4.245, 4.676, 7.666], [9.366, 8.758, 5.312], [4.045, 2.17, 8.249], [3.138, 3.2, 12.486], [7.913, 9.271, 5.892], [8.308, 4.665, 6.068], [7.144, 5.593, 5.265], [2.264, 9.379, 8.639], [2.908, 3.784, 9.731], [2.872, 6.86, 5.884], [5.365, 10.351, 8.141], [4.53, 6.545, 9.629], [7.734, 9.245, 7.541], [6.737, 6.963, 13.612], [6.051, 6.814, 5.678], [0.88, 2.197, 11.028], [7.751, 3.126, 6.042], [6.099, 7.85, 12.411], [1.997, 2.867, 15.189], [4.421, 0.955, 14.38], [10.175, 1.313, 15.531], [1.903, 3.441, 7.128], [7.714, 4.997, 11.48], [0.908, 4.65, 6.605], [3.061, 5.514, 11.568], [3.9, 6.442, 15.65], [0.64, 10.018, 6.623], [0.274, 8.526, 6.131], [4.538, 0.976, 7.291], [0.392, 1.106, 9.998], [1.712, 7.989, 5.494], [9.302, 1.207, 9.866], [6.055, 9.13, 18.081], [2.248, 5.73, 22.015], [10.084, 2.188, 19.772], [10.221, 2.234, 21.809], [8.838, 7.475, 19.89], [2.248, 9.23, 22.018], [4.855, 2.242, 19.65], [4.837, 5.798, 19.745], [6.361, 2.224, 18.211], [10.045, 5.75, 19.634], [0.754, 9.389, 18.289], [3.714, 9.229, 23.415], [6.378, 0.486, 22.314], [7.494, 2.237, 22.016], [4.966, 5.735, 21.831], [6.378, 7.484, 22.314], [0.828, 2.257, 18.198], [5.009, 0.483, 23.788], [3.455, 6.403, 17.26], [7.824, 3.986, 23.832], [9.911, 9.214, 19.721], [6.101, 3.981, 20.154], [0.891, 3.95, 20.16], [7.491, 9.235, 22.019], [3.286, 9.279, 18.178], [3.714, 2.228, 23.416], [8.971, 2.234, 23.396], [10.263, 7.484, 23.763], [7.823, 0.487, 23.831], [10.219, 5.733, 21.808], [3.713, 5.729, 23.413], [4.966, 9.234, 21.832], [0.838, 7.495, 20.056], [2.215, 0.512, 18.462], [2.566, 7.478, 23.832], [7.806, 3.758, 16.198], [2.566, 3.979, 23.831], [5.009, 7.48, 23.789], [1.134, 0.479, 22.296], [4.463, 7.944, 15.21], [2.077, 7.599, 18.241], [1.134, 3.979, 22.294], [3.653, 0.518, 19.938], [2.566, 0.478, 23.836], [7.358, 4.103, 18.146], [8.971, 5.733, 23.396], [2.059, 3.872, 18.451], [3.586, 4.188, 19.671], [10.264, 3.981, 23.764], [8.856, 0.633, 19.431], [10.261, 0.484, 23.764], [5.009, 3.982, 23.79], [6.126, 7.501, 20.135], [4.967, 2.236, 21.833], [6.12, 0.426, 20.08], [8.856, 3.728, 19.495], [4.698, 9.19, 19.678], [3.565, 7.373, 19.782], [2.249, 2.228, 22.018], [7.441, 7.386, 18.299], [1.133, 7.48, 22.294], [8.97, 9.233, 23.396], [7.223, 0.299, 18.198], [7.493, 5.734, 22.017], [1.062, 5.64, 18.244], [8.7, 5.741, 18.123], [7.824, 7.484, 23.83], [6.378, 3.985, 22.314], [10.219, 9.234, 21.809], [7.433, 0.423, 16.207], [0.89, 0.507, 20.193], [7.499, 7.156, 16.267], [9.892, 9.078, 12.724], [1.081, 7.839, 16.377], [9.428, 3.598, 13.767], [10.124, 9.616, 16.282], [8.899, 9.078, 14.596], [4.509, 7.598, 12.039], [6.548, 3.462, 13.425], [3.517, 9.784, 13.523], [6.701, 8.851, 15.205], [1.879, 0.322, 16.365], [1.468, 0.825, 13.738], [8.278, 5.535, 14.568], [5.943, 9.324, 13.091], [8.649, 0.47, 12.36], [8.214, 2.042, 14.716], [1.267, 8.433, 13.848], [10.318, 6.27, 14.72], [4.22, 3.157, 14.423], [3.401, 2.252, 18.111], [0.913, 2.944, 12.964], [2.481, 6.233, 14.795]]}, "structure_after_r2SCAN": {"cell_angstrom": [10.5, 10.5, 29.0], "elements": "O Si Si Si O O O Si O O O O O O O Si O O Si Si O O Si O O Si O O Si O Si O Si O Si O O O Si O O O O O Si Si O O O Si O O O O Si O O Si O O O O O Si O Si O Si Si Si O O O O Hf O O O Hf Hf O Hf O Hf Hf O O Hf O O O O Hf O O O O Hf Hf O O O Hf O O Hf O O O O Hf O Hf Hf O O Hf Hf Hf O O O O O O O O O Hf O O Hf Hf Hf Hf O O O O Hf O O O O Gd O O Gd O O O Th Gd O O Th O O Gd O O Gd O Gd O", "tags": "000101011001010100111011011100010111100000010000100101010111101011000101121212111112222212121112122222221121222112121211212212111121221211222111111111111111111111111", "positions_angstrom": [[7.743, 0.365, 5.497], [9.655, 6.299, 8.116], [7.18, 1.645, 6.372], [8.249, 6.437, 10.916], [1.966, 5.513, 5.699], [2.237, 7.79, 10.635], [10.245, 7.582, 7.331], [2.265, 9.389, 10.271], [3.352, 10.066, 11.223], [6.762, 8.245, 5.303], [7.498, 1.3, 7.95], [7.258, 2.299, 10.89], [8.402, 5.485, 7.466], [6.453, 5.484, 17.691], [0.429, 5.288, 8.038], [8.116, 0.942, 10.853], [3.124, 0.401, 6.724], [3.268, 7.054, 7.462], [1.625, 1.482, 15.136], [3.534, 6.856, 10.901], [6.968, 7.462, 10.874], [9.973, 4.476, 5.746], [3.719, 4.055, 11.067], [5.1, 5.065, 14.921], [5.882, 6.712, 7.29], [1.42, 6.966, 14.44], [9.233, 6.862, 12.111], [7.249, 10.266, 10.082], [1.796, 0.036, 7.594], [5.55, 1.588, 6.173], [4.544, 6.226, 8.048], [0.803, 10.114, 10.645], [3.195, 3.532, 8.14], [9.138, 6.666, 9.579], [6.743, 3.672, 11.553], [5.324, 4.092, 10.864], [8.998, 8.875, 17.533], [1.057, 1.199, 8.488], [6.973, 10.341, 8.499], [4.412, 6.795, 5.164], [4.245, 4.676, 7.666], [9.366, 8.758, 5.312], [4.045, 2.17, 8.249], [3.427, 3.166, 12.369], [7.913, 9.271, 5.892], [8.308, 4.665, 6.068], [7.144, 5.593, 5.265], [2.264, 9.379, 8.639], [2.885, 3.786, 9.706], [2.872, 6.86, 5.884], [5.365, 10.351, 8.141], [4.482, 6.546, 9.62], [7.734, 9.245, 7.541], [6.776, 6.816, 13.372], [6.051, 6.814, 5.678], [0.881, 2.316, 11.004], [7.751, 3.126, 6.042], [6.12, 7.763, 12.249], [2.27, 2.988, 15.519], [4.952, 0.877, 14.327], [10.49, 1.263, 15.139], [1.903, 3.441, 7.128], [7.767, 4.905, 11.206], [0.908, 4.65, 6.605], [3.009, 5.47, 11.515], [4.21, 6.364, 15.234], [0.64, 10.018, 6.623], [0.274, 8.526, 6.131], [4.538, 0.976, 7.291], [0.446, 1.167, 10.01], [1.712, 7.989, 5.494], [9.358, 1.148, 9.843], [6.427, 8.908, 17.532], [2.62, 5.458, 21.442], [10.497, 1.944, 19.23], [10.593, 1.963, 21.235], [9.243, 7.182, 19.391], [2.62, 8.959, 21.445], [5.183, 1.999, 19.101], [5.117, 5.53, 19.177], [6.712, 1.964, 17.751], [10.434, 5.42, 19.081], [1.127, 9.149, 17.796], [4.086, 8.957, 22.842], [6.75, 0.214, 21.74], [7.866, 1.966, 21.443], [5.338, 5.464, 21.258], [6.75, 7.212, 21.741], [1.199, 1.908, 17.649], [5.381, 0.211, 23.215], [3.754, 6.174, 16.817], [8.196, 3.714, 23.259], [10.276, 8.935, 19.199], [6.43, 3.736, 19.612], [1.264, 3.654, 19.574], [7.863, 8.964, 21.446], [3.635, 9.001, 17.651], [4.086, 1.957, 22.842], [9.343, 1.963, 22.823], [10.635, 7.213, 23.19], [8.195, 0.216, 23.258], [10.591, 5.462, 21.235], [4.085, 5.458, 22.84], [5.338, 8.963, 21.259], [1.209, 7.215, 19.522], [2.607, 0.217, 17.993], [2.938, 7.207, 23.259], [7.984, 3.589, 15.76], [2.938, 3.708, 23.258], [5.381, 7.209, 23.216], [1.506, 0.208, 21.723], [4.668, 7.926, 14.952], [2.388, 7.34, 17.768], [1.506, 3.708, 21.72], [4.049, 0.231, 19.428], [2.938, 0.207, 23.263], [7.668, 3.862, 17.695], [9.343, 5.462, 22.823], [2.404, 3.553, 17.644], [3.946, 3.934, 18.912], [10.636, 3.709, 23.191], [9.263, 0.374, 18.957], [10.634, 0.212, 23.191], [5.381, 3.711, 23.217], [6.486, 7.257, 19.591], [5.339, 1.964, 21.26], [6.496, 0.145, 19.58], [9.233, 3.439, 18.943], [5.068, 8.918, 19.128], [3.921, 7.141, 19.282], [2.621, 1.956, 21.445], [7.816, 7.123, 17.882], [1.505, 7.209, 21.721], [9.342, 8.962, 22.823], [7.609, 0.069, 17.804], [7.865, 5.463, 21.444], [1.405, 5.348, 17.705], [9.029, 5.47, 17.632], [8.196, 7.212, 23.257], [6.75, 3.713, 21.741], [10.591, 8.962, 21.235], [7.877, 0.246, 15.855], [1.283, 0.254, 19.667], [7.85, 6.96, 15.862], [9.988, 8.904, 12.374], [1.295, 7.539, 15.967], [9.524, 3.54, 13.423], [10.462, 9.483, 15.799], [9.08, 8.875, 14.248], [4.509, 7.546, 11.987], [6.64, 3.407, 13.153], [3.758, 9.854, 13.488], [6.892, 8.746, 15.003], [2.218, 0.143, 15.871], [2.057, 1.301, 13.562], [8.478, 5.448, 14.251], [6.078, 9.256, 12.88], [8.659, 0.466, 12.3], [8.401, 1.847, 14.276], [1.38, 8.407, 13.571], [10.754, 5.909, 14.107], [4.618, 3.068, 14.208], [3.783, 1.899, 17.59], [1.089, 3.344, 12.83], [2.843, 6.2, 14.29]]}, "run_times": ["melt and quench of 2 cells with the learned potential PET-MAD, 64 runs (165 atoms): 2,091 to 6,829 s each on 4 vCPUs (AMD EPYC, Intel Xeon).", "r²SCAN relaxation in VASP, 128 runs (165 atoms): 1,042 to 4,880 s each on 16 vCPUs (AMD EPYC, Intel Xeon).", "HSE06 single point in VASP, 4 runs (165 atoms): 1,781 to 2,546 s each on 16 vCPUs (AMD EPYC)."]}